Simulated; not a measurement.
{"formula": "Na3PSe4", "space_group": "I-43m", "property": "phonon spectrum", "method": {"name": "harmonic phonons by finite displacements in r²SCAN", "program": "Our DFT code for the forces and phonopy 4.13 for the interpolation, with our own scripts for the force constants and sums", "known_error": "In our tests of r²SCAN, 11 of 136 crystals with a measured structure had an imaginary mode, and in 7 crystals whose lowest mode was at 20i to 73i cm⁻¹, VASP's lay within 9 cm⁻¹ of it."}, "notes": ["The force constants are from frozen waves at 3 distinct wavevectors, on a superlattice that is at least 12 Å across.", "The LO–TO splitting is from Born charges and ε∞ found by perturbation theory in our DFT code with r²SCAN.", "The optical frequencies at Γ are without the shift of the longitudinal modes.", "The zone's boundary is listed only where a wave doubles the cell.", "The dispersion's lines are in the reciprocal axes of the conventional cell, and run from Γ up to the wave that doubles the primitive cell. A point with * is interpolated, which is least sure for the lowest branches, and can make a real mode imaginary. At ζ = 0 the longitudinal modes have their shift for that direction.", "A negative frequency is an imaginary one.", "The remaining notes are on the crystal's structure and ground state.", "The gap in r²SCAN is typically 20 to 30% too narrow, by our tests."], "caution": "Some of these results are doubtful; see the notes after them.", "values": {"has_imaginary_modes": true, "most_imaginary_frequency_cm-1": -34, "most_imaginary_at": "H", "highest_frequency_cm-1": 442, "optical_frequencies_at_gamma_cm-1": [70, 70, 70, 71, 71, 71, 129, 129, 140, 140, 140, 147, 147, 147, 184, 184, 184, 225, 411, 411, 411], "highest_longitudinal_frequency_at_gamma_cm-1": 429, "frequencies_at_zone_boundary_cm-1": {"H": [-34, -34, -34, 61, 61, 61, 112, 112, 112, 122, 122, 139, 139, 139, 161, 161, 161, 175, 175, 175, 223, 442, 442, 442], "N": [16, 44, 49, 49, 60, 65, 99, 105, 112, 112, 121, 123, 125, 139, 153, 155, 169, 180, 181, 190, 224, 423, 427, 429]}, "dispersion_cm-1": {"(ζ, 0, 0)": {"ζ = 0": [0, 0, 0, 70, 70, 70, 71, 71, 93, 129, 129, 140, 140, 140, 147, 147, 148, 184, 184, 207, 225, 411, 411, 429], "ζ = 1/4*": [-9, -9, 38, 62, 62, 66, 81, 81, 100, 116, 126, 137, 140, 140, 150, 150, 157, 183, 183, 202, 225, 416, 416, 429], "ζ = 1/2*": [-21, -21, 52, 58, 58, 58, 94, 94, 107, 117, 119, 131, 141, 141, 155, 155, 162, 180, 180, 191, 225, 427, 427, 431], "ζ = 3/4*": [-31, -31, 10, 59, 59, 60, 106, 106, 112, 117, 125, 133, 140, 140, 159, 159, 162, 176, 176, 179, 224, 438, 438, 438], "ζ = 1": [-34, -34, -34, 61, 61, 61, 112, 112, 112, 122, 122, 139, 139, 139, 161, 161, 161, 175, 175, 175, 223, 442, 442, 442]}, "(ζ, ζ, 0)": {"ζ = 0": [0, 0, 0, 70, 70, 70, 71, 71, 93, 129, 129, 140, 140, 140, 147, 147, 148, 184, 184, 207, 225, 411, 411, 429], "ζ = 1/8*": [4, 14, 24, 63, 65, 69, 78, 79, 96, 122, 126, 139, 139, 140, 149, 150, 153, 184, 184, 205, 225, 413, 413, 429], "ζ = 1/4*": [9, 27, 43, 56, 59, 67, 87, 91, 102, 111, 122, 134, 136, 140, 151, 153, 162, 182, 183, 199, 225, 417, 419, 429], "ζ = 3/8*": [14, 38, 50, 54, 56, 65, 99, 102, 104, 109, 121, 128, 130, 139, 152, 154, 167, 180, 181, 193, 225, 422, 424, 429], "ζ = 1/2": [16, 44, 49, 49, 60, 65, 99, 105, 112, 112, 121, 123, 125, 139, 153, 155, 169, 180, 181, 190, 224, 423, 427, 429]}, "(ζ, ζ, ζ)": {"ζ = 0": [0, 0, 0, 70, 70, 70, 71, 71, 93, 129, 129, 140, 140, 140, 147, 147, 148, 184, 184, 207, 225, 411, 411, 429], "ζ = 1/4*": [30, 30, 51, 56, 56, 67, 94, 94, 105, 112, 112, 134, 134, 136, 150, 160, 160, 182, 182, 196, 225, 420, 420, 429], "ζ = 1/2*": [51, 51, 51, 64, 64, 64, 100, 100, 115, 115, 115, 123, 123, 123, 161, 161, 161, 181, 181, 185, 224, 425, 425, 425], "ζ = 3/4*": [-11, 31, 31, 52, 62, 62, 106, 106, 113, 114, 114, 129, 137, 137, 157, 157, 164, 179, 179, 182, 224, 431, 432, 432], "ζ = 1": [-34, -34, -34, 61, 61, 61, 112, 112, 112, 122, 122, 139, 139, 139, 161, 161, 161, 175, 175, 175, 223, 442, 442, 442]}}, "density_of_states": {"bin_width_cm-1": 25, "percent_of_modes": [3, 6, 14, 3, 19, 11, 12, 12, 4, 1, 0, 0, 0, 0, 0, 0, 4, 8], "percent_imaginary": 2.4}, "mean_frequency_cm-1": null, "zero_point_energy_meV_per_atom": null, "vibrational_entropy_J_per_K_mol_atoms": null, "isochoric_heat_capacity_J_per_K_mol_atoms": null}, "structure": {"cell": {"a": 7.306}, "sites": [["Na", "6b", 0, 0.5, 0.5], ["P", "2a", 0, 0, 0], ["Se", "8c", 0.1758, 0.1758, 0.1758]], "relaxed_in": "r²SCAN", "starting_structure": "a calculated one from the Materials Project"}, "ground_state": {"method": "r²SCAN", "program": "our DFT code", "energy_above_hull_meV_per_atom": 0, "magnetic_order": "none"}, "notes_on_the_results": {"notes": ["There are imaginary modes at 1 of the 3 wavevectors that were calculated. The lowest calculated mode is 34i cm⁻¹ at H. It has 55% of its kinetic energy on Na and 45% on Se. Na moves furthest. So the crystal would distort at 0 K, unless zero-point motion prevents it. Heat can make such a structure stable, which harmonic phonons can't show.", "The sums over the modes don't count as values, since they need every mode to be real. With every imaginary mode, which is 2.4% of all, taken as a real one of the same size, the sums over the zone give a mean frequency of 156 cm⁻¹, a zero-point energy of 29.0 meV per atom, and at 298 K an entropy of 39.8 and a heat capacity of 23.3 J/(K·mol of atoms). The lowest gap in the spectrum runs from 169 to 175 cm⁻¹."]}, "run_times": {"this_property": ["Our DFT code, r²SCAN single point (8 atoms, 6×6×6 k-mesh): 11 s on 4 vCPUs (AMD EPYC).", "Our DFT code, r²SCAN single point, 14 runs: from 11 s (8 atoms, 6×6×6 k-mesh) to 30 s (16 atoms, 108 k-points) on 16 vCPUs (AMD EPYC), summing to 5.1 min.", "Our DFT code, r²SCAN DFPT permittivity and Born charges with their ground state (8 atoms, 5×5×5 k-mesh, further k-points of its own for the field's response): 26 s on 4 vCPUs (AMD EPYC).", "phonopy, phonon spectrum and thermal properties from given force constants (8 atoms): 2 s on 4 vCPUs (AMD EPYC).", "phonopy, phonon density of states from given force constants (8 atoms): 2 s on 4 vCPUs (AMD EPYC).", "phonopy, phonon dispersion from given force constants (8 atoms): 1 s on 4 vCPUs (AMD EPYC).", "Together these used 84 vCPU-minutes."]}}